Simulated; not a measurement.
{"formula": "K3Bi2NpTe6", "space_group": "C2/m", "property": "refractive index and optical absorption", "method": {"name": "r²SCAN+rVV10 by independent particles, moved to HSE06's gap, without excitons, local fields, phonons or spin–orbit coupling", "program": "dft", "known_error": "In our test on PbTe, whose gap spin–orbit coupling nearly closes, this method falsely made it a solar cell of 28% efficiency."}, "notes": ["Spin–orbit coupling, which is left out, splits a partly filled f shell, and may change the gap and this spectrum markedly.", "The onsets share the error of HSE06's gap. We have no test on such magnets, and in our tests on four magnetic dioxides of actinides HSE06 missed the measured gap by 0.3 eV on average.", "The remaining notes are on the crystal's structure and ground state.", "A partly filled 5f shell has several states in r²SCAN, and a calculation can end in one that is up to 0.1 eV per atom above the lowest, with another gap and another ranking of the magnetic orders.", "The ground state's moments on neptunium are the spins alone, without the orbital moments that spin–orbit coupling brings. The real moments on neptunium, and their order, may be quite different, or they may vanish.", "The ground state's band edges weren't searched for again with spin–orbit coupling, so its gap with that may be too wide. The ground state's two gaps alone don't show whether spin–orbit coupling has inverted the bands.", "With moments on an open 5f shell, the gap in r²SCAN+rVV10 was typically one to two thirds of HSE06's in our tests, both without spin–orbit coupling, which may narrow them.", "With spin–orbit coupling a gap in r²SCAN+rVV10 is usually too narrow, unless the bands are inverted, so it needn't be nearer the real one than the gap without.", "r²SCAN+rVV10 can choose the wrong magnetic order, or give one to a crystal that really has none."], "caution": "Some of these results are doubtful; see the notes after them.", "values": {"refractive_index_at_long_wavelengths": 2.83, "electronic_permittivity": 8.0, "refractive_index_at_589_nm": 3.2, "refractive_index_at_589_nm_by_polarisation": {"perpendicular to the ab plane": 2.92, "along b": 3.34, "along a": 3.34}, "birefringence_at_long_wavelengths": 0.256, "birefringence_at_589_nm": 0.421, "abbe_number": null, "onset_of_direct_absorption_at_1_per_μm_eV": 2.62, "onset_above_band_gap_eV": 0.35, "onset_of_direct_absorption_at_10_per_μm_eV": 2.81, "direct_absorption_at_589_nm_per_μm": 0, "efficiency_of_an_ideal_solar_cell_0.5_μm_thick_by_direct_absorption_percent": 9.4}, "structure": {"cell": {"a": 7.882, "b": 13.651, "c": 8.569, "beta": 107.86}, "sites": [["K", "2a", 0, 0, 0], ["K", "4g", 0, 0.3331, 0], ["Bi", "4h", 0, 0.1667, 0.5], ["Np", "2d", 0, 0.5, 0.5], ["Te", "4i", 0.2366, 0, 0.7163], ["Te", "8j", 0.2398, 0.3322, 0.716]], "relaxed_in": "r²SCAN+rVV10", "starting_structure": "a calculated one from the Alexandria database"}, "ground_state": {"method": "r²SCAN+rVV10", "program": "dft", "energy_above_hull_meV_per_atom": 5, "magnetic_order": "antiferromagnetic"}, "notes_on_the_results": {"notes": ["Spin–orbit coupling takes much of r²SCAN+rVV10's gap, so this spectrum, which lacks it, may be far from the real one.", "Every transition is moved up by 0.84 eV, which makes the least direct gap 2.34 eV, as in HSE06. The band gap in HSE06 is 2.27 eV, and without phonons nothing is absorbed between the two.", "The transition across r²SCAN+rVV10's least direct gap is forbidden or nearly so: its Kane energy 2|p|²/m is under 0.01 eV. The first transition at that point whose mean Kane energy is 1 eV or more lies 0.98 eV higher.", "The polarisations' onsets lie close together: their spread, from where one reaches 1 per μm to where all do, is 0.07 eV.", "Up to 9 eV, the mean ε₂, smoothed by 0.1 eV, has peaks of 19 at 3.8 eV and 6.4 at 6.7 eV.", "The mean index rises by 0.4449 from 656 to 486 nm, for an Abbe number of 5.0, which doesn't count, since the crystal absorbs at or near those wavelengths.", "Sunlight (AM1.5G) offers 9.4 mA/cm² above the band gap of 2.27 eV, of which a film 500 nm thick on a mirror, with no reflection at its front, absorbs 5.2 by direct transitions. With only the radiative loss of a perfect absorber with that gap, a film's efficiency would be 9.4%.", "In a magnet one shift for all transitions is crude, and those within an ion's own shell, which colour many such crystals, are missing. With Bi and Np, spin–orbit coupling could lower the edge by anything from almost nothing to about 1.2 eV, and no value from this spectrum is corrected for that. If p, d or f levels of Bi, Np and Te form a band edge, spin–orbit coupling mixes them, which can brighten a weak or forbidden transition, though not one that parity forbids. r²SCAN+rVV10 misplaces the f levels of Np, so the transitions from or to them are unreliable.", "The remaining notes are on the crystal's structure and ground state.", "The spins lie 7.9 Å or more apart and hardly couple, so they would be paramagnetic at all but the lowest temperatures."]}, "run_times": {"this_property": ["HSE06 single point with band energies, 2 runs (24 atoms, 8 k-points, bands at 6 k-points, spin-polarised): 33 to 37 min each on 32 vCPUs (Intel Xeon).", "PBEsol+U single point, with its SCF unconverged (24 atoms, 4 k-points, spin-polarised): 3.5 min on 4 vCPUs (Intel Xeon).", "PBEsol+U single point, 2 runs (24 atoms, 4 k-points, spin-polarised): 40 s to 18 min each on 4 vCPUs (Intel Xeon).", "PBEsol+U search for the lowest filling of the orbitals (24 atoms, 4 k-points, spin-polarised, light settings): 12 min on 4 vCPUs (Intel Xeon).", "r²SCAN+rVV10 single point with independent-particle optics, 2 runs (24 atoms, 64 k-points, spin-polarised): 6.5 min (1 k-point for the optics, 65 empty bands) and 2.9 h (172 empty bands, k·p interpolation between the k-points) on 16 vCPUs (Intel Xeon).", "Together these used 87 vCPU-hours."]}}